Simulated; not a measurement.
{"step": "CCCCC* → CCCC* + C*", "face": "IrAl(110)", "about": "Part of a survey of atoms and small clusters of C, B, Si and P, some with N or O, which a precursor or co-reactant might leave in the thermal atomic layer deposition of IrAl on itself. The slab was cut from the crystal at rev-vdW-DF2's lattice (a = 3.006 Å), and is 6.5 Å thick, with its lowest 50% of atoms held and Al and Ir outermost. In rev-vdW-DF2 it had the lowest surface energy, by only 1 to 3%, of 8 endings of 5 low-index faces that aren't polar, each in its smallest cell, at chemical potentials midway between those of the film's equilibria with its two neighbouring solids. In rev-vdW-DF2's tests of this slab with Cl, CO and an adatom, a finer k-mesh than the energies' moved an energy of adsorption by up to 0.04 eV (2.2%), a wider cell (where the site was the same) by 0.02 eV (1.0%), and more held layers by 0.08 eV (4.1%), where the percentages are of those energies' mean size.", "method": "Plane-wave PAW DFT in our DFT code. rev-vdW-DF2 made the structures and vibrations, from starts that learned potentials proposed, and r²SCAN+rVV10, optB88-vdW and RPBE are single points on those structures. optB88-vdW is close kin to rev-vdW-DF2, so their agreement shows little, and RPBE has no dispersion, so it binds large fragments too weakly. A star marks what is adsorbed. Each fragment is alone in its cell on a clean face, where a film that grows is crowded and rough. Energies are electronic, with no zero-point energy unless they say so. The slab is Al32Ir32, with its lowest 32 atoms held, in a cell of 1.02 nm² by 22.5 Å, with a dipole correction. Its k-mesh is 2×2 shifted for structures and 3×3 for energies, which are extrapolated from a Gaussian smearing of 0.2 eV. Each energy had a search for lower electronic states. rev-vdW-DF2's also tested for a magnet, and the other methods have spin only where it found one. Wavenumbers are with the slab held still, so by the reduced mass the stretch of a bond to one of its atoms is too low, by up to about half where that atom is much the lighter. Reactants and products are each at their lowest found, and apart, from runs that aren't among those timed here. Atoms count as bonded within 1.22 times the sum of their covalent radii plus 0.1 Å, and hollows of different stacking aren't told apart.", "search": "The learned potential PET-MAD began 18 scans and 40 guesses with the bonds half made, and refined the lowest, which it also tried at 24 other places. Another learned potential climbed from 32 copies of the lowest tops. DFT tried 2 of the lowest paths, and a lower one may exist. Moves between sites and conformers are taken to be faster than the step. One calculator jumped between all these structures, which is the likely cause of any warning on its trajectory's energy.", "known_errors": ["Against 15 barriers of small molecules on Ru, Rh, Ir and NiAl, derived from measurements (three are those of functionals that match molecular beams, one of them RPBE), the mean absolute error was 0.41 eV (46% of the mean size) in rev-vdW-DF2, 0.50 (55%) in r²SCAN+rVV10, 0.35 (39%) in optB88-vdW and 0.16 (18%) in RPBE. On average rev-vdW-DF2 put the 7 from the gas 0.56 eV (77%) too low, the 5 splittings on the surface 0.29 eV (31%) too low and the 3 recombinations 0.28 eV (22%) too high. In rev-vdW-DF2, 29 differences between them of over 0.2 eV (0.87 on average) were 58% off, and 86% had the right sign. So rev-vdW-DF2 missed our pass mark (0.2 eV and 25%, with differences under 50% off and 85% right in sign). RPBE met it. Trends between faces are barely tested. No measured case had a halogen, a precursor or a large ligand, or was on Mo or a silicide.", "No measured case had B, Si, P, a bare cluster or a C–C scission, and the error in an energy of formation grows with each atom.", "A random 162 steps were searched again on PET-MAD alone, about three times as hard and from another seed. In rev-vdW-DF2 its top was over 0.1 eV lower (about 14% of a typical barrier) in 24, and that much higher in 11. Only 10 of the lower ones were converged saddles that lead to the products, and those were at most 0.5 eV lower.", "As a test of the program alone, VASP made r²SCAN+rVV10 single points on the same structures for 1099 steps of smaller fragments without spin. Its barriers differed from our DFT code's by a mean 0.004 eV (0.6% of their mean size), and by at most 0.03."], "outcome": "The top is a saddle that was converged on DFT's forces, with a negative curvature along its mode. DFT relaxations from its two sides gave the structures before and after it. Those could stop at 0.05 eV/Å, so either may be a shelf and no true minimum.", "top_above_the_reactants_eV": {"rev-vdW-DF2": 2.03, "r²SCAN+rVV10": 2.14, "optB88-vdW": 2.01, "RPBE": 2.14, "range": "0.13 eV, 6% of their mean size (0.13 eV without RPBE)"}, "reaction_energy_eV": {"rev-vdW-DF2": 0.4, "r²SCAN+rVV10": 0.24, "optB88-vdW": 0.47, "RPBE": 0.66, "range": "0.42 eV, 95% of their mean size (0.23 eV without RPBE)", "signs": "agree"}, "rates": {"about": "By transition-state theory, at kT/h over the highest in free energy of the top and the two sides, with no tunnelling, diffusion or count of equivalent paths. Where two fragments meet, a constant is per site, and is to be multiplied by both coverages. The adsorbate's atoms vibrate harmonically on a rigid slab, with imaginary modes and those under 50 cm⁻¹ raised to that, which understates the entropy of what is loosely bound.", "°C": [200, 300, 400], "forward": {"rev-vdW-DF2_zero_point_change_to_the_top_eV": -0.05, "rev-vdW-DF2_prefactor_over_the_top_at_300_°C_per_s": "3.2e+12", "log10_rate_constant_per_s": {"rev-vdW-DF2": [-8.7, -5.0, -2.3], "r²SCAN+rVV10": [-9.8, -5.9, -3.1], "optB88-vdW": [-8.5, -4.8, -2.2], "RPBE": [-9.9, -5.9, -3.2], "range": [1.4, 1.1, 1.0], "range_without_RPBE": [1.3, 1.1, 0.9]}}, "backward": {"rev-vdW-DF2_zero_point_change_to_the_top_eV": -0.03, "rev-vdW-DF2_prefactor_over_the_top_at_300_°C_per_s": "1.1e+13", "log10_rate_constant_per_s": {"rev-vdW-DF2": [-4.1, -1.0, 1.1], "r²SCAN+rVV10": [-6.9, -3.4, -0.9], "optB88-vdW": [-3.1, -0.3, 1.7], "RPBE": [-2.5, 0.2, 2.2], "range": [4.4, 3.6, 3.1], "range_without_RPBE": [3.8, 3.1, 2.6]}}}, "in_rev-vdW-DF2": {"apart": {"CCCCC*": "C to 1 Al and 2 Ir (×2); C to 1 Ir; C to 1 Al", "C*": "C to 2 Al and 2 Ir", "CCCC*": "C to 1 Al and 2 Ir (×2); C to 1 Al and 1 Ir (×2)"}, "along_the_path": {"before": {"eV_against_the_top_on_the_structures_mesh": -1.87, "parting_C1–C2_Å": 1.35, "bonded": "C to 1 Al and 2 Ir (×2); C to 1 Ir (×2); C to 1 Al"}, "top": {"eV_against_the_top_on_the_structures_mesh": 0.0, "parting_C1–C2_Å": 2.23, "bonded": "C to 1 Al and 2 Ir (×2); C to 1 Al and 1 Ir (×2); C to 1 Al"}, "after": {"eV_against_the_top_on_the_structures_mesh": -0.99, "parting_C1–C2_Å": 4.25, "bonded": "C to 2 Al and 2 Ir; C to 1 Al and 1 Ir (×2); C to 1 Al; C to 1 Al and 2 Ir"}}, "at_the_top": {"bonds_to_the_slab_Å": {"C1–Ir(s)": [1.89, 2.28], "C1–Al(s)": [1.95], "C2–Ir(s)": [1.97], "C2–Al(s)": [2.28], "C3–Al(s)": [2.38], "C4–Ir(s)": [2.23], "C4–Al(s)": [2.4], "C5–Ir(s)": [1.99, 2.32], "C5–Al(s)": [2.13]}, "own_bonds_Å": {"C2–C3": 1.29, "C3–C4": 1.4, "C4–C5": 1.31}, "bader_charge_e": -2.37, "bader_charges_e": {"C1": -0.91, "C2": -0.44, "C3": -0.17, "C4": -0.29, "C5": -0.56}, "work_function_eV": {"clean": 5.22, "with_it": 5.25}, "d_band_centre_of_the_bonded_atoms_when_clean_eV": -1.69, "largest_move_of_a_slab_atom_Å": 0.67, "wavenumbers_cm-1": "305i 176 225 292 304 312 360 400 440 467 507 684 984 1616 1674", "structure_Å": "C1 0.00 0.00 1.12; C2 0.53 -2.14 1.47; C3 1.45 -2.85 2.03; C4 1.78 -4.13 1.59; C5 1.44 -5.35 1.21; Al(s) -1.76 0.62 0.56; Ir(s) -0.55 -1.81 -0.14; Ir(s) 1.26 0.49 -0.19; Al(s) 2.24 -1.97 -0.03; Al(s) 0.15 -4.35 -0.17; Ir(s) 3.08 -4.49 -0.19; Ir(s) 1.34 -6.82 -0.13"}}, "run_times": ["a search for a fragment's poses with the learned potential PET-MAD (69 atoms): 384 s on 16 vCPUs (AMD EPYC).", "a search for a step's saddles with the learned potential PET-MAD (69 atoms): 386 s on 16 vCPUs (Intel Xeon).", "rev-vdW-DF2 search for a saddle and its ends in our DFT code, with the learned potential PET-MAD choosing the steps (69 atoms): 642 s on 16 vCPUs (Intel Xeon).", "rev-vdW-DF2 relaxation of a slab in our DFT code (64 atoms): 18 s on 16 vCPUs (AMD EPYC).", "rev-vdW-DF2 single point on a slab in our DFT code, with a search for lower electronic states, 3 runs (64 to 69 atoms): 18 to 231 s each on 16 vCPUs (AMD EPYC).", "r²SCAN+rVV10 single point on a slab in our DFT code, with a search for lower electronic states, 2 runs (64 to 69 atoms): 67 to 133 s each on 16 vCPUs (AMD EPYC, Intel Xeon).", "optB88-vdW single point on a slab in our DFT code, with a search for lower electronic states, 2 runs (64 to 69 atoms): 24 to 44 s each on 16 vCPUs (AMD EPYC).", "RPBE single point on a slab in our DFT code, with a search for lower electronic states, 2 runs (64 to 69 atoms): 18 to 24 s each on 16 vCPUs (AMD EPYC).", "searches for saddles and their ends with a learned potential, and not DFT (69 atoms): 19 s on one shared H100.", "rev-vdW-DF2 force constants of an adsorbate by finite differences in our DFT code (69 atoms): 888 s on 16 vCPUs (Intel Xeon)."]}